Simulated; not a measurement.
{"formula": "Pd9CuBi2", "space_group": "P4/mmm", "property": "plasma frequency and Fermi velocity", "method": {"name": "r²SCAN", "program": "The DFT code and BoltzTraP2 26.3.1", "known_error": "In our tests on 28 metals, its plasma frequencies missed the measured ones by 13% in the median and were mostly too high, most of all in the magnets Fe and FeSn, at 1.7 and 2.6 times the measured."}, "notes": ["BoltzTraP2 interpolated the bands from 684 irreducible k-points. The sums over the Fermi surface are at 300 K, without spin–orbit coupling. The plasma frequency is Drude's, unscreened. All electrons are taken to have one mean free path λ, which isn't calculated. Correlations that make electrons heavier are left out."], "values": {"plasma_frequency_eV": 2.66, "rms_fermi_velocity_1e5_m_per_s": 2.48, "resistivity_times_mean_free_path_1e-16_ohm_m2": 20.5, "lowest_plasma_frequency_eV": 2.63, "highest_plasma_frequency_eV": 2.71, "resistivity_times_mean_free_path_along_best_axis_1e-16_ohm_m2": 17.9, "resistivity_times_mean_free_path_along_worst_axis_1e-16_ohm_m2": 22.0}, "structure": {"cell": {"a": 4.037, "c": 11.924}, "sites": [["Pd", "1a", 0, 0, 0], ["Pd", "2e", 0, 0.5, 0.5], ["Pd", "2g", 0, 0, 0.3315], ["Pd", "4i", 0, 0.5, 0.1522], ["Cu", "1c", 0.5, 0.5, 0], ["Bi", "2h", 0.5, 0.5, 0.318]], "relaxed_in": "r²SCAN", "starting_structure": "a calculated one from the Alexandria database"}, "ground_state": {"method": "r²SCAN", "program": "dft", "energy_above_hull_meV_per_atom": 18, "magnetic_order": "none"}, "notes_on_the_results": {"notes": ["The plasma frequency is 2.63 eV in the ab plane and 2.71 along c, with a root mean square of 2.66. On their own k-mesh, these sums have 0.71 states per eV and atom at the Fermi level.", "The resistivity times λ is 22.0 × 10⁻¹⁶ Ω m² in the ab plane and 17.9 along c, with a harmonic mean of 20.5."]}, "run_times": {"this_property": ["r²SCAN single point with band energies (12 atoms, 256 k-points, bands at 50 k-points): 30 s on 4 vCPUs (AMD EPYC).", "r²SCAN single point with band energies, 6 runs (12 atoms, 256 k-points): from 12 s (bands at 115 k-points) to 33 s (bands at 684 k-points) on 16 vCPUs, summing to 2.4 min.", "BoltzTraP2, band interpolation and Boltzmann transport, 4 runs (12 atoms): from 3 s (10 bands, 50 irreducible k-points) to 6 s (10 bands, 684 irreducible k-points) on 4 vCPUs (Intel Xeon), summing to 17 s.", "Together these used 42 vCPU-minutes."]}}